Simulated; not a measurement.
{"formula": "CsNpBr6", "space_group": "R-3m", "property": "relaxed structure and formation energy", "method": {"name": "r²SCAN+rVV10", "program": "dft", "known_error": "On compounds of Pa to Cm in our tests, with or without rVV10, it missed over 50 measured formation enthalpies by 0.07 to 0.08 eV per atom and 147 volumes by 2.2% on average."}, "notes": ["A learned potential took the relaxation's first steps, and DFT finished it. No distortion of lower symmetry was looked for, except any that an order of spins or orbitals brings, so the crystal may be unstable against one.", "The values with spin–orbit coupling rest on a further run, with no atom moved and the spins started along c. All the others leave it out. With Pa to Cm we haven't tested the coupling's effect on the formation energy against measurement, and it can differ much between functionals and between programs.", "The hull is built from a list of measured and predicted phases of these elements, in the same method. Most of those were relaxed by a learned potential and then loosely by DFT, which in a few left the potential's cell as it was.", "In our tests the cohesive energies of Th to Cm missed by up to 1 eV per atom.", "The formation energy is relative to bcc Cs, α-Np and solid Br₂.", "Our list of phases has no other structure of this formula, so none was compared.", "A partly filled 5f shell has several states in r²SCAN, and a calculation can end in one that is up to 0.1 eV per atom above the lowest, with another gap and another ranking of the magnetic orders.", "The moments on neptunium are the spins alone, without the orbital moment, which opposes the spin and is usually as large or larger. The real moments on neptunium, and their order, may be quite different, or they may vanish.", "Neptunium has no stable isotope, so this crystal is radioactive.", "Its gap is called direct or indirect in the zone of the magnetic cell, which is twice as large as the crystal's primitive cell and folds its bands. r²SCAN puts the filled 5f levels of neptunium too high and the empty ones too low, so the real gap may be much wider than r²SCAN's, as it was by 1.5 to 2 eV in our tests of three dioxides.", "r²SCAN+rVV10 can choose the wrong magnetic order, or give one to a crystal that really has none."], "structure": {"cell": {"a": 10.372, "c": 9.528}, "sites": [["Cs", "3a", 0, 0, 0], ["Np", "3b", 0, 0, 0.5], ["Br", "18h", 0.1203, 0.8797, 0.6658]], "relaxed_in": "r²SCAN+rVV10", "before_relaxation": {"source": "a calculated one from the Open Quantum Materials Database", "space_group": "R-3m", "cell": {"a": 10.865, "c": 9.773}, "sites": [["Cs", "3a", 0, 0, 0], ["Np", "3b", 0, 0, 0.5], ["Br", "18h", 0.116, 0.884, 0.6608]]}}, "values": {"formation_energy_eV_per_atom": -1.545, "energy_above_hull_meV_per_atom": 46, "cohesive_energy_eV_per_atom": 3.37, "band_gap_eV": 0.68, "gap_is_direct": true, "least_direct_gap_eV": 0.68, "density_g_per_cm3": 4.77, "volume_Å3_per_atom": 36.99, "magnetic_order": "antiferromagnetic", "kind_of_order_is_decided_in_this_method": true, "net_moment_μB_per_formula_unit": 0.0, "formation_energy_with_spin_orbit_eV_per_atom": -1.563, "band_gap_with_spin_orbit_eV": 0.77, "dimensions_of_bonding": 3, "is_polar": false, "nearest_neighbours_Å": {"Np–Br": 2.68, "Cs–Br": 3.83}, "neighbours": {"Cs": "12 Br (6 at 3.83 and 6 at 3.85 Å)", "Np": "6 Br at 2.68 Å [NpBr₆ octahedron]", "Br": "1 Np at 2.68 Å and 2 Cs at 3.83 and 3.85 Å"}, "lowest_mixture_of_other_formulas": [{"formula": "Cs2NpBr6", "space_group": "Fm-3m", "share_of_atoms": 0.562, "formation_energy_eV_per_atom": -1.94, "structure_is_from": "the Materials Project"}, {"formula": "NpBr4", "space_group": "I4_1/a", "share_of_atoms": 0.312, "formation_energy_eV_per_atom": -1.599, "structure_is_by_analogy": true}, {"formula": "Br2", "share_of_atoms": 0.125}], "energy_above_that_mixture_meV_per_atom": 46}, "notes_on_the_results": {"notes": ["The relaxed crystal is itself among the listed phases, one from OQMD."]}, "run_times": {"relaxation_and_ground_state": ["The learned potential PET-OMat, first guess at the structure, which DFT may not use (8 atoms): 8 s on 4 vCPUs (AMD EPYC).", "r²SCAN+rVV10 single point, 6 runs: from 14 s (8 atoms, 54 k-points, spin-polarised, light settings) to 73 s (8 atoms, 160 k-points, spin-polarised) on 4 vCPUs, summing to 3.4 min.", "r²SCAN+rVV10 single point, 2 runs (16 atoms, 32 k-points, spin-polarised, light settings): 25 to 28 s each on 16 vCPUs (Intel Xeon).", "r²SCAN+rVV10 relaxation, 4 runs (spin-polarised): from 15 s (8 atoms, 175 k-points, 2 steps) to 2.7 min (16 atoms, 80 k-points, 2 steps) on 16 vCPUs, summing to 4.2 min.", "r²SCAN+rVV10 single point with band energies, 3 runs (16 atoms, spin-polarised): from 60 s (80 k-points, bands at 31 k-points) to 2.8 min (80 k-points, bands at 87 k-points) on 16 vCPUs (Intel Xeon), summing to 4.9 min.", "r²SCAN+rVV10+SOC single point with band energies (16 atoms, 20 k-points, bands at 11 k-points): 4.7 min on 16 vCPUs (AMD EPYC).", "Together these used 4.1 vCPU-hours."]}}